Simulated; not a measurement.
{"formula": "AgBi2Cl8", "space_group": "P-1", "property": "altermagnetism and spin splitting", "method": {"name": "r²SCAN+rVV10", "program": "our DFT code", "known_error": "Its classing of a given order agreed with a second analysis for all 137 antiferromagnets in our tests, so it is as sure as the calculated order and structure."}, "notes": ["The values leave out spin–orbit coupling.", "The remaining notes are on the crystal's structure and ground state.", "Without a U, the gap in r²SCAN+rVV10 of a compound with moments on an open d shell can be several times too narrow.", "r²SCAN+rVV10 can choose the wrong magnetic order, or give one to a crystal that really has none."], "caution": "The crystal's structure or ground state is in some doubt; see the notes after the results.", "values": {"is_altermagnet": false, "largest_spin_moment_within_a_sphere_μB": 0.36}, "structure": {"cell": {"a": 6.954, "b": 7.314, "c": 10.954, "alpha": 53.19, "beta": 50.09, "gamma": 56.97}, "sites": [["Ag", "1a", 0, 0, 0], ["Bi", "2i", 0.1248, 0.0025, 0.6231], ["Cl", "2i", 0.1075, 0.2644, 0.3037], ["Cl", "2i", 0.2756, 0.8034, 0.1343], ["Cl", "2i", 0.2135, 0.6921, 0.8909], ["Cl", "2i", 0.408, 0.2547, 0.5456]], "relaxed_in": "r²SCAN+rVV10", "starting_structure": "a calculated one from the Alexandria database"}, "ground_state": {"method": "r²SCAN+rVV10", "program": "our DFT code", "energy_above_hull_meV_per_atom": 58, "magnetic_order": "antiferromagnetic"}, "repeats": [{"of": "an analysis of altermagnetism", "report": ["VASP calculated it again in r²SCAN+rVV10, from its magnetic order and with no atom moved. The largest moment in an atom's sphere is 0.36 μB, where it was 0.36.", "Spin symmetry: it isn't an altermagnet, since a translation takes one spin's atoms to the other's, which makes the two spins' bands the same at every k-point. None of the orders that the ground state searched is one.", "VASP made no search of its own for magnetic orders."], "run_times": {"this_calculation": ["VASP, r²SCAN+rVV10 single point, 2 runs (22 atoms, spin-polarised): 5.8 min (8 k-points, light settings) and 23 min (40 k-points) on 16 vCPUs (AMD EPYC)."]}}], "notes_on_the_results": {"notes": ["In the calculated order, spins are opposed in all of the Ag–Ag pairs at 6.81 Å and in all at 6.95 Å. The real crystal's pattern can be another.", "It isn't an altermagnet, since a translation takes one spin's atoms to the other's, which makes the two spins' bands the same at every k-point. None of the orders that were searched is one.", "The remaining notes are on the crystal's structure and ground state.", "The crystal's relaxation moved far from the starting structure."]}}